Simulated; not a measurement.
{"material": "amorphous SiO₂/largely crystalline HfO₂ with an oxide layer of 75% Sr and 25% B", "family": "dipole layers between amorphous silica and largely crystalline hafnia", "design": {"dopant": "B", "codopant": "Sr", "share": 75}, "added_cations_1e14_per_cm2": {"B": 1.81, "Sr": 5.44}, "method": "Learned potentials made this structure. NEP89 quenched the two films, and PET-MAD relaxed them, and then, with every mass set to 25 u, melted the middle of the stack at 5000 K, held it at 3200 K for 4.5 ps, cooled it to 1400 K in 9 ps and then to 100 K, and relaxed it. r²SCAN at 500 eV (PAW, Γ point, dipole correction) then relaxed it for up to 12 steps, towards 0.12 eV/Å. Atoms tagged 0 stayed where the potentials put them, and those tagged 2 moved as one body. The undoped stacks' and crystalline oxides' values were calculated beforehand in the DFT code, with the same PAW files. A threshold shift is the vacuum step of a blank, which is the same stack with a layer of HfO₂, less this stack's.", "check_against_measurements": "This method missed its check: for six elements, differences between mean shifts were 0.32 V off, where 0.25 was allowed and predicting no change gives 0.44. That supports a large change's direction, and not its size. The other quantities are unchecked. No measured shift was compared for B. Measured with Sr alone, in other stacks: the most negative of five caps of unknown dose (Kirsch et al., Applied Physics Letters, 2008), whose shifts were 0.25 to 0.6 V in size (Sivasubramani et al., VLSI Symposium 2007).", "limits": "There is no silicon channel, gate metal or fixed charge, and the layer was put at the interface by hand. The potentials have no explicit long-range electrostatics. PET-MAD's energies favour large dipoles more than r²SCAN's do, so it probably exaggerates differences between layers. The slab's free faces can set its gap. The melt's height is fixed by an assumed volume for each oxide, which the added thickness mostly repeats.", "note": "This is one small glass. Its step scatters from glass to glass by 0.6 to 1.2 V, depending on the layer, so only the mean of many is a prediction. A state's shares are as the DFT code divides it among the atoms, and another division would give other shares.", "zero_of_the_shifts": "The blank only adds HfO₂ to HfO₂, which should shift nothing, yet its vacuum step lies 0.26 ± 0.05 V from that of the stack with no layer, for an unknown cause. So the zero of these shifts is unsure by about that much, and those from the blank were mostly more negative than the measured ones.", "threshold_shift_of_all_cells_V": {"mean": -0.932, "standard_error": 0.089, "cells": 127, "mean_from_the_stack_with_no_layer": -0.661}, "r2SCAN": {"vacuum_step_hafnia_less_silica_eV": 0.147, "slab_gap_eV": 3.899, "highest_filled_state_shares": {"O": 0.95, "Si": 0.0, "Hf": 0.05, "Sr": 0.0, "B": 0.0}, "lowest_empty_state_shares": {"O": 0.69, "Si": 0.21, "Hf": 0.03, "Sr": 0.07, "B": 0.0}, "threshold_shift_V": -0.943, "largest_force_left_eV_per_angstrom": 0.03, "dopants": {"B": {"effective_coordination_number": 2.98, "oxygen_bond_angstrom": 1.375, "share_of_its_oxygens_on_Si": 0.0, "share_of_its_oxygens_on_Hf": 1.0}, "Sr": {"effective_coordination_number": 5.41, "oxygen_bond_angstrom": 2.563, "share_of_its_oxygens_on_Si": 0.43, "share_of_its_oxygens_on_Hf": 0.82}}, "Si_O_Si_bridges": 41, "oxygens_on_one_Si": 14, "O_O_bonds": 0}, "structure_from_the_learned_potentials": {"cell_angstrom": [10.5, 10.5, 29.0], "elements": "O Si O O Si O O O Si O O O Si Si O O Si O O Si Si Si O O O O O O O Si Si O O Si O Si Si O Si O O O O O O O Si O O Si O Si O Si O Si O O O Si O O O Si O O Si Si O O O O O O Hf O O Hf O Hf O Hf O O Hf O O O O O O Hf O O Hf Hf O O Hf O Hf O O O O O O Hf Hf Hf O Hf O Hf Hf O Hf O O O O Hf O O O Hf Hf O O Hf O O O Hf O O Hf O O O Hf O O O O Sr Sr O O B O Sr O Sr O O O B Sr Sr O", "tags": "11101001111001111000000001101101110011010000100011111010011010010000101122212222121121212211212111112211211111222112112211221221122212111222122111111111111111111", "positions_angstrom": [[7.714, 0.037, 12.74], [9.084, 9.82, 12.141], [5.99, 6.215, 9.058], [5.727, 4.44, 7.374], [3.111, 8.215, 11.116], [9.86, 3.636, 5.974], [4.069, 10.345, 7.713], [5.93, 5.723, 11.622], [0.602, 1.573, 11.963], [6.836, 3.804, 9.708], [10.275, 1.482, 17.352], [3.89, 1.062, 5.37], [5.192, 7.603, 6.158], [6.267, 1.073, 12.918], [0.822, 5.854, 10.58], [3.229, 5.796, 9.327], [1.642, 6.457, 9.39], [2.062, 2.992, 5.723], [9.553, 6.292, 6.132], [6.739, 4.906, 8.532], [4.602, 10.347, 6.168], [10.162, 10.208, 6.6], [0.714, 2.523, 7.91], [4.682, 3.587, 5.286], [3.867, 2.398, 7.629], [6.007, 8.144, 12.598], [2.197, 1.544, 12.308], [0.279, 1.008, 5.803], [8.68, 1.977, 9.257], [8.402, 8.584, 9.446], [3.622, 2.554, 6.009], [2.145, 8.03, 9.8], [4.794, 1.334, 12.132], [6.145, 7.253, 11.308], [6.201, 0.14, 6.335], [4.479, 6.776, 9.002], [1.197, 7.173, 17.198], [0.537, 1.626, 10.355], [4.22, 1.172, 8.655], [3.29, 1.181, 9.949], [7.399, 4.626, 5.398], [4.439, 8.884, 5.46], [8.222, 4.952, 7.845], [5.248, 6.187, 5.364], [5.823, 1.416, 9.164], [1.017, 6.368, 7.84], [5.783, 4.693, 5.781], [9.318, 7.638, 8.468], [3.413, 2.053, 15.591], [0.428, 3.752, 13.993], [3.244, 9.718, 11.628], [3.423, 0.811, 11.529], [10.39, 0.218, 12.485], [8.778, 4.847, 6.298], [7.427, 7.707, 10.406], [7.301, 9.563, 6.838], [8.658, 9.953, 6.059], [10.404, 2.83, 12.691], [9.041, 8.484, 13.032], [10.303, 7.266, 7.224], [7.082, 2.001, 11.499], [10.142, 0.188, 8.154], [4.367, 7.405, 7.529], [7.132, 2.184, 9.872], [7.586, 9.566, 8.44], [0.325, 8.695, 6.57], [10.347, 1.604, 8.922], [0.586, 2.57, 6.295], [1.619, 4.696, 13.544], [6.732, 8.081, 6.435], [9.172, 9.522, 10.538], [4.654, 7.786, 10.358], [8.791, 9.435, 21.7], [5.292, 6.712, 21.899], [1.793, 8.187, 23.284], [6.855, 0.282, 20.119], [3.534, 1.791, 23.708], [0.039, 0.35, 22.178], [5.285, 4.183, 21.702], [0.039, 5.599, 22.185], [10.488, 5.521, 20.092], [5.294, 8.186, 23.289], [7.928, 2.63, 19.12], [7.923, 9.798, 15.762], [7.04, 0.348, 22.186], [2.262, 0.162, 17.542], [7.038, 1.788, 23.714], [9.291, 4.546, 17.527], [0.042, 9.482, 23.652], [1.79, 6.712, 21.897], [7.244, 5.625, 19.704], [8.906, 4.362, 19.464], [1.788, 1.463, 21.892], [5.005, 4.87, 14.182], [8.786, 2.935, 23.289], [1.868, 9.651, 19.258], [7.698, 6.849, 14.739], [8.404, 10.138, 18.447], [5.086, 3.114, 15.529], [5.48, 9.788, 17.861], [1.786, 2.934, 23.286], [7.045, 9.482, 23.662], [2.407, 3.067, 18.257], [5.513, 7.001, 18.761], [3.541, 7.042, 23.708], [7.46, 6.713, 17.487], [5.966, 2.189, 16.925], [7.1, 8.821, 17.235], [8.925, 5.648, 15.955], [3.66, 6.296, 18.174], [0.038, 1.787, 23.71], [3.54, 5.599, 22.183], [8.791, 6.713, 21.898], [9.514, 1.359, 19.1], [1.732, 1.971, 16.812], [8.789, 1.465, 21.896], [5.036, 9.023, 19.681], [0.602, 2.795, 15.264], [3.544, 9.484, 23.66], [0.043, 7.04, 23.713], [0.008, 2.998, 19.721], [1.582, 4.353, 19.575], [5.297, 9.433, 21.703], [5.29, 1.461, 21.9], [7.149, 8.532, 19.527], [8.793, 8.186, 23.286], [7.039, 5.598, 22.187], [3.309, 8.096, 19.3], [3.399, 5.28, 19.915], [3.539, 0.349, 22.182], [7.029, 4.23, 23.663], [1.796, 9.434, 21.699], [3.693, 0.093, 20.016], [5.286, 2.936, 23.288], [0.283, 0.156, 20.056], [0.761, 8.306, 18.26], [5.89, 6.042, 15.483], [8.78, 4.185, 21.705], [7.044, 7.038, 23.714], [1.786, 4.183, 21.703], [7.152, 8.857, 14.104], [0.032, 4.23, 23.659], [3.535, 4.234, 23.66], [0.054, 6.869, 16.084], [7.172, 4.473, 15.647], [7.382, 4.232, 12.812], [8.229, 1.985, 16.069], [1.627, 5.757, 17.996], [5.765, 8.129, 15.707], [7.606, 9.813, 19.516], [9.597, 4.727, 14.23], [0.463, 6.75, 12.871], [6.425, 2.333, 14.008], [5.418, 2.213, 19.274], [5.721, 10.402, 14.01], [4.703, 5.089, 16.87], [2.811, 7.227, 12.299], [6.788, 6.448, 18.726], [4.027, 9.916, 15.846], [3.548, 4.918, 12.21], [2.727, 7.503, 16.662]]}, "structure_after_r2SCAN": {"cell_angstrom": [10.5, 10.5, 29.0], "elements": "O Si O O Si O O O Si O O O Si Si O O Si O O Si Si Si O O O O O O O Si Si O O Si O Si Si O Si O O O O O O O Si O O Si O Si O Si O Si O O O Si O O O Si O O Si Si O O O O O O Hf O O Hf O Hf O Hf O O Hf O O O O O O Hf O O Hf Hf O O Hf O Hf O O O O O O Hf Hf Hf O Hf O Hf Hf O Hf O O O O Hf O O O Hf Hf O O Hf O O O Hf O O Hf O O O Hf O O O O Sr Sr O O B O Sr O Sr O O O B Sr Sr O", "tags": "11101001111001111000000001101101110011010000100011111010011010010000101122212222121121212211212111112211211111222112112211221221122212111222122111111111111111111", "positions_angstrom": [[7.86, -0.008, 12.638], [9.227, 9.782, 12.067], [6.001, 6.228, 9.03], [5.727, 4.44, 7.374], [3.158, 8.181, 11.114], [9.86, 3.636, 5.974], [4.069, 10.345, 7.713], [6.05, 5.693, 11.551], [0.704, 1.518, 11.92], [6.83, 3.782, 9.68], [10.48, 1.379, 17.192], [3.89, 1.062, 5.37], [5.192, 7.603, 6.158], [6.406, 1.023, 12.862], [0.816, 5.842, 10.564], [3.242, 5.778, 9.306], [1.653, 6.443, 9.392], [2.062, 2.992, 5.723], [9.553, 6.292, 6.132], [6.739, 4.906, 8.532], [4.602, 10.347, 6.168], [10.162, 10.208, 6.6], [0.714, 2.523, 7.91], [4.682, 3.587, 5.286], [3.867, 2.398, 7.629], [6.022, 8.113, 12.558], [2.29, 1.53, 12.283], [0.279, 1.008, 5.803], [8.7, 1.993, 9.208], [8.432, 8.602, 9.431], [3.622, 2.554, 6.009], [2.187, 8.006, 9.798], [4.9, 1.264, 12.104], [6.2, 7.232, 11.272], [6.201, 0.14, 6.335], [4.479, 6.776, 9.002], [1.454, 7.06, 16.98], [0.587, 1.58, 10.318], [4.22, 1.172, 8.655], [3.328, 1.158, 9.961], [7.399, 4.626, 5.398], [4.439, 8.884, 5.46], [8.222, 4.952, 7.845], [5.248, 6.187, 5.364], [5.833, 1.409, 9.122], [1.017, 6.368, 7.84], [5.783, 4.693, 5.781], [9.318, 7.638, 8.468], [3.608, 1.912, 15.423], [0.596, 3.662, 13.883], [3.281, 9.682, 11.632], [3.511, 0.77, 11.534], [10.551, 0.137, 12.439], [8.778, 4.847, 6.298], [7.462, 7.737, 10.383], [7.301, 9.563, 6.838], [8.658, 9.953, 6.059], [10.479, 2.774, 12.601], [9.182, 8.419, 12.903], [10.303, 7.266, 7.224], [7.15, 1.951, 11.436], [10.142, 0.188, 8.154], [4.367, 7.405, 7.529], [7.149, 2.167, 9.827], [7.586, 9.566, 8.44], [0.325, 8.695, 6.57], [10.347, 1.604, 8.922], [0.586, 2.57, 6.295], [1.795, 4.588, 13.42], [6.732, 8.081, 6.435], [9.27, 9.534, 10.462], [4.687, 7.774, 10.342], [9.06, 9.334, 21.482], [5.56, 6.611, 21.681], [2.061, 8.085, 23.067], [7.136, 0.239, 19.904], [3.802, 1.689, 23.491], [0.307, 0.248, 21.961], [5.553, 4.081, 21.485], [0.307, 5.497, 21.968], [10.76, 5.429, 19.87], [5.562, 8.084, 23.072], [8.178, 2.569, 18.877], [8.136, 9.686, 15.596], [7.308, 0.247, 21.968], [2.465, 0.025, 17.36], [7.306, 1.686, 23.496], [9.593, 4.472, 17.336], [0.31, 9.38, 23.434], [2.058, 6.61, 21.679], [7.489, 5.523, 19.495], [9.173, 4.275, 19.271], [2.057, 1.361, 21.675], [5.21, 4.755, 14.027], [9.054, 2.833, 23.072], [2.096, 9.518, 19.081], [7.879, 6.728, 14.502], [8.636, 10.056, 18.219], [5.226, 3.034, 15.444], [5.695, 9.691, 17.663], [2.055, 2.833, 23.068], [7.313, 9.38, 23.444], [2.636, 2.938, 18.06], [5.786, 6.91, 18.496], [3.81, 6.941, 23.491], [7.765, 6.623, 17.308], [6.127, 2.126, 16.822], [7.314, 8.719, 17.078], [9.131, 5.595, 15.833], [3.906, 6.201, 17.992], [0.307, 1.686, 23.492], [3.808, 5.498, 21.966], [9.059, 6.611, 21.68], [9.737, 1.259, 18.94], [1.933, 1.828, 16.646], [9.057, 1.364, 21.679], [5.264, 8.938, 19.481], [0.814, 2.664, 15.101], [3.812, 9.383, 23.442], [0.311, 6.938, 23.495], [0.249, 2.898, 19.534], [1.834, 4.241, 19.367], [5.565, 9.331, 21.486], [5.558, 1.36, 21.682], [7.382, 8.469, 19.328], [9.061, 8.084, 23.069], [7.307, 5.496, 21.969], [3.562, 7.971, 19.115], [3.672, 5.149, 19.692], [3.807, 0.247, 21.965], [7.298, 4.129, 23.446], [2.064, 9.332, 21.481], [3.931, -0.015, 19.806], [5.554, 2.835, 23.07], [0.533, 0.053, 19.845], [1.007, 8.172, 18.06], [6.096, 5.935, 15.308], [9.049, 4.083, 21.488], [7.312, 6.937, 23.496], [2.055, 4.082, 21.485], [7.319, 8.772, 13.978], [0.3, 4.129, 23.442], [3.803, 4.132, 23.443], [0.319, 6.784, 15.84], [7.393, 4.406, 15.522], [7.576, 4.203, 12.762], [8.383, 1.905, 15.986], [1.886, 5.643, 17.773], [5.99, 8.014, 15.562], [7.846, 9.748, 19.298], [9.796, 4.659, 14.126], [0.583, 6.678, 12.939], [6.604, 2.277, 13.935], [5.673, 2.245, 19.178], [5.892, 10.344, 13.937], [4.921, 4.944, 16.697], [2.902, 7.156, 12.271], [7.05, 6.342, 18.511], [4.196, 9.77, 15.705], [3.714, 4.836, 12.128], [2.984, 7.394, 16.446]]}, "run_times": ["melt and quench of 2 cells with the learned potential PET-MAD, 64 runs (161 atoms): 2,542 to 6,473 s each on 4 vCPUs (AMD EPYC, Intel Xeon).", "r²SCAN relaxation, 127 runs (161 atoms): 115 to 875 s each on 16 vCPUs (AMD EPYC, Intel Xeon).", "HSE06 single point, 4 runs (161 atoms): 391 to 465 s each on 16 vCPUs (AMD EPYC)."]}